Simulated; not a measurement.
{"formula": "Sr2Au3SnGe4", "space_group": "P-4m2", "property": "electric field gradients and quadrupole couplings", "method": {"name": "r²SCAN", "program": "dft", "known_error": "These runs use's own PAW data, which differ from the ground state's."}, "notes": ["The gradients are for atoms at rest. Vzz is the tensor's principal value of largest size. A coupling is the size of eQVzz/h, for the isotope's tabulated quadrupole moment Q (Stone, IAEA, INDC(NDS)-0833, 2021). A site's number counts its element's sites in the structure's order.", "Spin–orbit coupling is left out, which can move the gradients at and beside Au and Sn. In our tests it moved some heavy elements' by next to nothing, and Bi's in Bi₂Se₃ by over half."], "caution": "Some of these results are doubtful; see the notes after them.", "values": {"sites": {"Sr": {"Vzz_1e21_V_per_m2": 2.37, "asymmetry": 0.48, "isotope": "87Sr", "quadrupole_coupling_size_MHz": 17.5, "highest_NQR_line_MHz": 2.86}, "Au1": {"Vzz_1e21_V_per_m2": -11.4, "asymmetry": 0.0, "Vzz_axis": "along c", "isotope": "197Au", "quadrupole_coupling_size_MHz": 150, "highest_NQR_line_MHz": 75.2}, "Au2": {"Vzz_1e21_V_per_m2": -5.16, "asymmetry": 0.21, "Vzz_axis": "along c (towards a neighbouring Ge)", "isotope": "197Au", "quadrupole_coupling_size_MHz": 68.2, "highest_NQR_line_MHz": 34.4}, "Sn": {"Vzz_1e21_V_per_m2": -17.9, "asymmetry": 0.0}, "Ge1": {"Vzz_1e21_V_per_m2": -8.43, "asymmetry": 0.0, "isotope": "73Ge", "quadrupole_coupling_size_MHz": 39.9, "highest_NQR_line_MHz": 6.66}, "Ge2": {"Vzz_1e21_V_per_m2": -9.92, "asymmetry": 0.0, "isotope": "73Ge", "quadrupole_coupling_size_MHz": 47.0, "highest_NQR_line_MHz": 7.84}, "Ge3": {"Vzz_1e21_V_per_m2": 5.54, "asymmetry": 0.59, "isotope": "73Ge", "quadrupole_coupling_size_MHz": 26.3, "highest_NQR_line_MHz": 4.25}}}, "structure": {"cell": {"a": 4.552, "c": 10.855}, "sites": [["Sr", "2g", 0, 0.5, 0.2622], ["Au", "1a", 0, 0, 0], ["Au", "2g", 0, 0.5, 0.6238], ["Sn", "1b", 0.5, 0.5, 0], ["Ge", "1c", 0.5, 0.5, 0.5], ["Ge", "1d", 0, 0, 0.5], ["Ge", "2g", 0, 0.5, 0.8564]], "relaxed_in": "r²SCAN", "starting_structure": "a calculated one from the Alexandria database"}, "ground_state": {"method": "r²SCAN", "program": "dft", "energy_above_hull_meV_per_atom": 60, "magnetic_order": "none"}, "notes_on_the_results": {"notes": ["By Löwdin's projections in the DFT code, Au1's d orbitals hold 9.64 electrons, and dxy + dx²−y² − (dxz + dyz)/2 − dz² is 0.00, with z along the axis of Vzz; Au2's d orbitals hold 9.53 electrons, and dxy + dx²−y² − (dxz + dyz)/2 − dz² is 0.00, with z along the axis of Vzz. These counts move charge from anions to cations, so they compare only between sites with like neighbours, and to about 0.03 electron. A positive imbalance makes Vzz more positive, but uneven p orbitals, which aren't counted, often outweigh it.", "The gradient at Au1 and Au2 is less sure than the known error says. Those of linear gold(I) were 11 to 38% too small, and those of square-planar gold(III) up to 1.9 mm/s off, most of all where the measured one is near zero.", "At Sr, Sn, Ge1, Ge2 and Ge3, a coarser mesh of k-points may change the gradient by up to a quarter, or by 0.04 × 10²¹ V/m² where it is small."]}, "run_times": {"this_property": ["r²SCAN single point with electric field gradients (10 atoms, 1,690 k-points): 3.8 min on 4 vCPUs (Intel Xeon).", "r²SCAN single point with electric field gradients on a coarser k-mesh as a check (10 atoms, 784 k-points): 88 s on 4 vCPUs (Intel Xeon).", "r²SCAN single point (10 atoms, 384 k-points): 45 s on 4 vCPUs (AMD EPYC).", "Together these used 24 vCPU-minutes."]}}